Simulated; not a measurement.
{"formula": "C10H8CdN2O4S", "space_group": "P-42_1m", "property": "refractive index and optical absorption", "method": {"name": "r²SCAN+rVV10 by independent particles, moved to HSE06's gap, without excitons, local fields, phonons or spin–orbit coupling", "program": "dft", "known_error": "In our tests on 54 crystals with direct gaps over 1.2 eV, it missed the refractive index measured below the gap by 3% on average, while Abbe numbers were about a quarter too high, and absorption near the edge was often only half the measured."}, "notes": ["Local fields, which are strong in a molecule or a molecular ion, would lower the index most along its bonds, and can halve the birefringence, though they hardly changed a carbonate's.", "The onsets share the error of HSE06's gap. In our tests on 150 semiconductors to which it gave 1 to 4 eV, HSE06 missed the measured gap by 0.3 eV on average, and was up to about 1 eV too narrow in ionic ones.", "The remaining notes are on the crystal's structure and ground state.", "The gap in r²SCAN+rVV10 is typically 20 to 30% too narrow, by our tests."], "values": {"refractive_index_at_long_wavelengths": 1.75, "electronic_permittivity": 3.06, "refractive_index_at_589_nm": 1.79, "refractive_index_at_589_nm_by_polarisation": {"across c": 1.7, "along c": 1.96}, "birefringence_at_long_wavelengths": 0.224, "birefringence_at_589_nm": 0.259, "abbe_number": 24, "onset_of_direct_absorption_at_1_per_μm_eV": 3.71, "onset_above_band_gap_eV": 0.31, "onset_of_direct_absorption_at_10_per_μm_eV": 4.98, "direct_absorption_at_589_nm_per_μm": 0, "efficiency_of_an_ideal_solar_cell_0.5_μm_thick_by_direct_absorption_percent": 0.7}, "structure": {"cell": {"a": 6.857, "c": 11.794}, "sites": [["N", "2c", 0, 0.5, 0.155], ["N", "2c", 0, 0.5, 0.7564], ["H", "4e", 0.2127, 0.7127, 0.164], ["H", "4e", 0.2115, 0.7115, 0.7493], ["H", "4e", 0.2228, 0.7228, 0.3711], ["H", "4e", 0.2224, 0.7224, 0.5397], ["Cd", "2c", 0, 0.5, 0.9592], ["C", "2c", 0, 0.5, 0.3929], ["C", "2c", 0, 0.5, 0.5185], ["C", "4e", 0.1186, 0.6186, 0.2132], ["C", "4e", 0.1183, 0.6183, 0.6985], ["C", "4e", 0.1227, 0.6227, 0.3305], ["C", "4e", 0.1228, 0.6228, 0.5809], ["O", "8f", 0.0166, 0.8268, 0.9256], ["S", "2a", 0, 0, 0]], "relaxed_in": "r²SCAN+rVV10", "starting_structure": "a measured one from the Crystallography Open Database"}, "ground_state": {"method": "r²SCAN+rVV10", "program": "dft", "energy_above_hull_meV_per_atom": 237, "magnetic_order": "none"}, "notes_on_the_results": {"notes": ["Every transition is moved up by 1.18 eV, which makes the least direct gap 3.40 eV, as in HSE06. That is also its band gap.", "The transition across r²SCAN+rVV10's least direct gap, at M, is weak: its Kane energy 2|p|²/m is 0.02 eV, as a mean over polarisations (0.03 across c and 0.00 along c). Several states lie at each end, and the Kane energy is summed over those at one end. The first transition at that point whose mean Kane energy is 1 eV or more lies 1.70 eV higher.", "Direct absorption that is under 1 per μm, but can still matter in a thick piece, begins at the least direct gap of 3.40 eV.", "The polarisations' onsets lie close together: their spread, from where one reaches 1 per μm to where all do, is 0.08 eV.", "Up to 10 eV, the mean ε₂, smoothed, has 5 peaks, of which the lowest in energy and the most prominent are 8.2 at 5.2 eV, 2.5 at 6.3 eV, 4.2 at 7.1 eV and 1.2 at 8.2 eV."]}, "run_times": {"this_property": ["HSE06 single point with band energies (52 atoms, 18 k-points, bands at 4 k-points): 55 s on 16 vCPUs (AMD EPYC).", "r²SCAN+rVV10 single point with independent-particle optics, 2 runs (52 atoms, 36 k-points): 44 s (1 k-point for the optics, 69 empty bands) and 4.3 min (131 empty bands) on 16 vCPUs (AMD EPYC).", "Together these used 95 vCPU-minutes."]}}